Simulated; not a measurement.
{"material": "amorphous Ga₀.₈Al₀.₂O₁.₅ on GaAs", "family": "amorphous insulators on silicon, germanium and other cubic channels", "design": {"channel": "GaAs", "host": "Ga", "guest": "Al", "share": 0.2, "nitrogen": 0}, "what": "one periodic stack of amorphous Ga₀.₈Al₀.₂O₁.₅ and GaAs(001), with two interfaces", "formula": "Al12Ga96As40O102", "method": "A stack is periodic, with two abrupt interfaces on GaAs(001), and has no native oxide, interlayer, hydrogen or fixed charge. Both of the channel's faces end in Ga. The insulator has just enough extra anions to take the electrons of the faces' cut bonds. The insulator was melted and quenched between the faces by the learned potential PET-MAD, with every mass set to 25 u, under restraints that keep the channel whole, its back bonds free of anions, the anions apart and the film unpolarised. Then r²SCAN relaxed it for up to about eight steps at one k-point, with the channel's inner planes held, and lined up the two sides by the potentials at their atoms. The insulator's edges are medians over 6 cells of the glass alone, which PET-MAD quenched and r²SCAN relaxed. They are from PBE0 with 1/ε∞ of exact exchange, in one snapshot of PET-MAD's zero-point and 300 K vibrations. The channel's edges are HSE06's at r²SCAN's lattice, with the valence edge raised as spin–orbit coupling raises r²SCAN's. The code is our DFT code, but for the channel's lattice and spin–orbit shift and the glass's ε∞, which are VASP's.", "check_against_measurements": {"summary": "This method failed its check, against internal photoemission from one group on 12 channels and photoemission from seven groups on silicon. Between channels, a change in the insulator's conduction edge over the channel's valence edge was 0.68 eV off (root mean square), where 0.5 was allowed and predicting no change gives 0.70. A change of insulator was 0.69 eV off for electrons, against 0.64, and 0.87 for holes, against 0.92. Without silica, both were about twice as far off as predicting no change. Against internal photoemission, the conduction edges of insulators other than silica lay 0.5 eV too low on silicon, on average, and 0.5 eV too high on germanium. Barriers for holes were 0.7 eV too high on average, and Al₂O₃'s and HfO₂'s on silicon 0.9 to 2.3 eV too high. Nine of the alloy channels weren't compared, SiGe among them. The channel's gap, which the barrier for electrons subtracts, is unchecked, as are the density, the permittivity and the bonds.", "properties": {}}, "caveats": ["The potential feels no long-range field, and it sets where the ions near the interface end up, and so the interface's dipole. Melting eight pairs again in r²SCAN moved their mean barriers by up to 0.7 eV, and the standard errors leave that out.", "A stack has a gap if r²SCAN gives it over 0.3 eV at its one k-point. The others are averaged in, and the mean is unsound if they are the majority.", "By our own rule, a cell is partly crystallised if its cations' strongest Bragg peak is over half a perfect crystal's. Glassy ones have 0.15 to 0.4 of it, and some lie between.", "The hybrid's gaps of these glasses can miss those of real films by about 2 eV either way. Silica's is 9.9 eV against a measured 8.9 (Afanas'ev and Stesmans, 2000)."], "this_stack": {"electron_barrier_ev": 0.07, "hole_barrier_ev": 3.71, "r2scan_gap_at_one_k_point_ev": 1.152}, "mean_of_all_stacks": {"electron_barrier_ev": 0.15, "hole_barrier_ev": 3.63, "percent_with_a_gap": 100.0}, "partly_crystallised": false, "strongest_bragg_peak_of_the_cations": 0.189, "mean_atom_of_the_channel_faces": {"bonds_to_insulator_anions": 2.062, "bonds_to_insulator_cations": 0.25, "bonds_along_the_face": 0.0, "share_with_under_four_bonds": 0.0}, "largest_force_left_ev_angstrom": 0.053, "quench_ps": 13.8, "structure_from_learned_potential": {"lattice_angstrom": [[11.336, 0.0, 0.0], [0.0, 11.336, 0.0], [0.0, 0.0, 33.108]], "sites_fractional": [["Ga", 0.9686, 0.9792, 0.4312], ["Ga", 0.2849, 0.2823, 0.4366], ["Ga", 0.9751, 0.4925, 0.4306], ["Ga", 0.2727, 0.7669, 0.4219], ["Ga", 0.4852, 0.9988, 0.4226], ["Ga", 0.7684, 0.2636, 0.4307], ["Ga", 0.5426, 0.5197, 0.4327], ["Ga", 0.7396, 0.7549, 0.4168], ["As", 0.1283, 0.3798, 0.3923], ["As", 0.3653, 0.1364, 0.3858], ["As", 0.1196, 0.877, 0.3872], ["As", 0.3879, 0.6186, 0.3871], ["As", 0.6305, 0.3738, 0.3872], ["As", 0.8747, 0.1241, 0.3868], ["As", 0.6196, 0.8864, 0.3795], ["As", 0.8708, 0.6195, 0.3817], ["Ga", 0.0066, 0.2526, 0.3453], ["Ga", 0.2471, 0.0036, 0.3435], ["Ga", 0.001, 0.7481, 0.3427], ["Ga", 0.2503, 0.5002, 0.3449], ["Ga", 0.4994, 0.2501, 0.3436], ["Ga", 0.7527, 0.0055, 0.3409], ["Ga", 0.4991, 0.7483, 0.3416], ["Ga", 0.7473, 0.4959, 0.3411], ["As", 0.125, 0.125, 0.2996], ["As", 0.375, 0.375, 0.2996], ["As", 0.125, 0.625, 0.2996], ["As", 0.375, 0.875, 0.2996], ["As", 0.625, 0.125, 0.2996], ["As", 0.875, 0.375, 0.2996], ["As", 0.625, 0.625, 0.2996], ["As", 0.875, 0.875, 0.2996], ["Ga", 0.0, 0.0, 0.2568], ["Ga", 0.25, 0.25, 0.2568], ["Ga", 0.0, 0.5, 0.2568], ["Ga", 0.25, 0.75, 0.2568], ["Ga", 0.5, 0.0, 0.2568], ["Ga", 0.75, 0.25, 0.2568], ["Ga", 0.5, 0.5, 0.2568], ["Ga", 0.75, 0.75, 0.2568], ["As", 0.125, 0.375, 0.214], ["As", 0.375, 0.125, 0.214], ["As", 0.125, 0.875, 0.214], ["As", 0.375, 0.625, 0.214], ["As", 0.625, 0.375, 0.214], ["As", 0.875, 0.125, 0.214], ["As", 0.625, 0.875, 0.214], ["As", 0.875, 0.625, 0.214], ["Ga", 0.0, 0.25, 0.1712], ["Ga", 0.25, 0.0, 0.1712], ["Ga", 0.0, 0.75, 0.1712], ["Ga", 0.25, 0.5, 0.1712], ["Ga", 0.5, 0.25, 0.1712], ["Ga", 0.75, 0.0, 0.1712], ["Ga", 0.5, 0.75, 0.1712], ["Ga", 0.75, 0.5, 0.1712], ["As", 0.125, 0.125, 0.1284], ["As", 0.375, 0.375, 0.1284], ["As", 0.125, 0.625, 0.1284], ["As", 0.375, 0.875, 0.1284], ["As", 0.625, 0.125, 0.1284], ["As", 0.875, 0.375, 0.1284], ["As", 0.625, 0.625, 0.1284], ["As", 0.875, 0.875, 0.1284], ["Ga", 0.9961, 0.0066, 0.084], ["Ga", 0.2505, 0.2488, 0.084], ["Ga", 0.005, 0.4976, 0.0861], ["Ga", 0.2501, 0.7516, 0.084], ["Ga", 0.5012, 0.9992, 0.086], ["Ga", 0.7508, 0.2482, 0.0853], ["Ga", 0.503, 0.4955, 0.0828], ["Ga", 0.7478, 0.7506, 0.0876], ["As", 0.134, 0.3825, 0.0405], ["As", 0.3755, 0.1194, 0.042], ["As", 0.1212, 0.885, 0.0409], ["As", 0.3857, 0.6333, 0.0417], ["As", 0.6305, 0.3625, 0.0395], ["As", 0.8817, 0.1425, 0.0385], ["As", 0.6346, 0.8793, 0.0447], ["As", 0.8746, 0.6266, 0.0485], ["Ga", 0.9875, 0.2993, 0.9938], ["Ga", 0.2706, 0.9816, 0.9974], ["Ga", 0.0063, 0.7395, 0.0053], ["Ga", 0.243, 0.5343, 0.9993], ["Ga", 0.5244, 0.2087, 0.9977], ["Ga", 0.7522, 0.0126, 0.0006], ["Ga", 0.4855, 0.79, 0.0008], ["Ga", 0.7643, 0.4981, 0.0033], ["O", 0.1103, 0.1093, 0.6031], ["O", 0.6461, 0.9502, 0.7376], ["O", 0.2344, 0.6855, 0.5584], ["Ga", 0.5111, 0.5281, 0.5937], ["O", 0.0244, 0.6205, 0.4622], ["O", 0.242, 0.2778, 0.9046], ["O", 0.4376, 0.777, 0.5982], ["Ga", 0.8144, 0.2037, 0.7949], ["O", 0.2595, 0.7248, 0.4772], ["Ga", 0.3673, 0.3729, 0.9318], ["O", 0.757, 0.334, 0.5525], ["O", 0.0136, 0.7463, 0.5273], ["O", 0.3012, 0.2956, 0.7357], ["Ga", 0.0022, 0.8333, 0.737], ["Ga", 0.8597, 0.8317, 0.9163], ["Ga", 0.0515, 0.2335, 0.6347], ["O", 0.5692, 0.6278, 0.6404], ["O", 0.0911, 0.6279, 0.8266], ["Ga", 0.0415, 0.7815, 0.834], ["O", 0.5637, 0.1839, 0.7006], ["O", 0.9683, 0.424, 0.6939], ["Ga", 0.7862, 0.4611, 0.7987], ["Ga", 0.2022, 0.8954, 0.6711], ["Ga", 0.082, 0.5524, 0.7011], ["Ga", 0.8448, 0.3149, 0.5096], ["Ga", 0.355, 0.7293, 0.7387], ["O", 0.0233, 0.2087, 0.9518], ["Ga", 0.004, 0.3543, 0.7439], ["Ga", 0.6564, 0.6883, 0.8513], ["O", 0.9431, 0.7738, 0.7844], ["O", 0.1642, 0.4989, 0.5231], ["O", 0.5572, 0.038, 0.8915], ["O", 0.3052, 0.5068, 0.95], ["O", 0.4927, 0.7108, 0.8384], ["Ga", 0.7527, 0.9026, 0.6984], ["O", 0.9013, 0.9537, 0.7217], ["O", 0.7976, 0.6888, 0.5139], ["Ga", 0.4556, 0.5431, 0.8561], ["Ga", 0.0496, 0.4145, 0.5582], ["Ga", 0.4684, 0.3829, 0.5059], ["O", 0.6959, 0.3278, 0.8019], ["O", 0.3174, 0.7672, 0.6835], ["Al", 0.4527, 0.0433, 0.8548], ["Ga", 0.6347, 0.1285, 0.6587], ["O", 0.311, 0.583, 0.7612], ["O", 0.3454, 0.9246, 0.8643], ["Ga", 0.9925, 0.5612, 0.949], ["O", 0.1912, 0.4192, 0.5902], ["Ga", 0.0838, 0.174, 0.4942], ["Ga", 0.2687, 0.094, 0.6209], ["O", 0.7309, 0.7525, 0.8966], ["Ga", 0.4209, 0.6953, 0.6456], ["O", 0.585, 0.5793, 0.8895], ["Ga", 0.6101, 0.965, 0.9346], ["O", 0.0952, 0.9262, 0.8115], ["Ga", 0.3945, 0.8123, 0.493], ["O", 0.4931, 0.2115, 0.7758], ["O", 0.9754, 0.3519, 0.6105], ["O", 0.0474, 0.1984, 0.7308], ["Ga", 0.8066, 0.6947, 0.7865], ["O", 0.4252, 0.3915, 0.8783], ["O", 0.7351, 0.0062, 0.657], ["Ga", 0.2078, 0.1811, 0.7115], ["Ga", 0.1394, 0.6524, 0.5076], ["O", 0.4527, 0.2628, 0.9545], ["Ga", 0.2026, 0.5232, 0.8005], ["O", 0.5844, 0.4851, 0.4867], ["Ga", 0.2131, 0.9514, 0.7747], ["O", 0.5585, 0.8103, 0.9496], ["Ga", 0.9956, 0.0202, 0.8464], ["Al", 0.9009, 0.6653, 0.5552], ["Al", 0.9245, 0.1098, 0.7128], ["O", 0.9591, 0.119, 0.6607], ["O", 0.9254, 0.5153, 0.555], ["O", 0.6507, 0.576, 0.5646], ["O", 0.1507, 0.8908, 0.7272], ["O", 0.2453, 0.0579, 0.6767], ["O", 0.4016, 0.3821, 0.4552], ["O", 0.2573, 0.9267, 0.6163], ["O", 0.6636, 0.5941, 0.9777], ["O", 0.7781, 0.9455, 0.9472], ["O", 0.5224, 0.2401, 0.5282], ["Ga", 0.9204, 0.7382, 0.4805], ["O", 0.8661, 0.7231, 0.6024], ["Ga", 0.1463, 0.1599, 0.9238], ["O", 0.2569, 0.0988, 0.7633], ["O", 0.1856, 0.2817, 0.6622], ["O", 0.8728, 0.3798, 0.4563], ["O", 0.107, 0.4784, 0.7542], ["O", 0.6312, 0.1376, 0.6052], ["O", 0.1046, 0.6171, 0.9866], ["Ga", 0.7107, 0.7049, 0.6249], ["O", 0.8847, 0.0038, 0.5856], ["O", 0.2287, 0.2132, 0.482], ["O", 0.693, 0.0842, 0.798], ["Al", 0.2721, 0.5307, 0.5632], ["O", 0.6321, 0.006, 0.5415], ["O", 0.3163, 0.8252, 0.783], ["O", 0.0111, 0.7006, 0.7064], ["O", 0.0621, 0.5219, 0.9035], ["O", 0.2679, 0.3523, 0.8109], ["O", 0.2279, 0.0242, 0.9447], ["O", 0.3788, 0.9097, 0.5371], ["O", 0.1502, 0.7816, 0.8847], ["O", 0.3907, 0.8743, 0.4418], ["O", 0.6139, 0.0781, 0.9781], ["Ga", 0.3385, 0.4499, 0.7285], ["O", 0.9012, 0.4404, 0.974], ["Ga", 0.5692, 0.5822, 0.7547], ["O", 0.0313, 0.5843, 0.644], ["O", 0.8026, 0.1772, 0.7366], ["Ga", 0.5418, 0.864, 0.5582], ["Ga", 0.2491, 0.4222, 0.6406], ["Ga", 0.166, 0.6168, 0.8798], ["Al", 0.3149, 0.2989, 0.8586], ["Ga", 0.6441, 0.6298, 0.5073], ["O", 0.7001, 0.8004, 0.8077], ["O", 0.7897, 0.5931, 0.8317], ["Ga", 0.5474, 0.3581, 0.782], ["O", 0.8648, 0.8477, 0.4452], ["O", 0.9074, 0.3585, 0.7873], ["O", 0.5527, 0.0689, 0.4634], ["O", 0.3774, 0.2017, 0.6079], ["O", 0.3503, 0.8531, 0.9832], ["Ga", 0.729, 0.9971, 0.5905], ["O", 0.504, 0.9515, 0.8133], ["O", 0.7852, 0.5062, 0.6296], ["Ga", 0.9537, 0.7334, 0.6514], ["O", 0.7361, 0.573, 0.7563], ["O", 0.6445, 0.6567, 0.447], ["Ga", 0.215, 0.9265, 0.8979], ["Al", 0.9926, 0.0091, 0.6211], ["O", 0.9338, 0.7267, 0.9522], ["O", 0.2931, 0.5685, 0.8493], ["O", 0.744, 0.2032, 0.4831], ["O", 0.3582, 0.5491, 0.6188], ["O", 0.9275, 0.1438, 0.8263], ["Al", 0.7251, 0.4438, 0.5857], ["O", 0.5333, 0.7524, 0.5154], ["O", 0.0028, 0.2831, 0.5244], ["Al", 0.6453, 0.9372, 0.7918], ["O", 0.5353, 0.5051, 0.8065], ["Al", 0.41, 0.8318, 0.8262], ["O", 0.4124, 0.4793, 0.5473], ["Al", 0.6161, 0.1249, 0.5053], ["Ga", 0.2966, 0.8241, 0.5764], ["Ga", 0.6316, 0.1266, 0.7461], ["O", 0.0437, 0.877, 0.647], ["Al", 0.3364, 0.2185, 0.7842], ["O", 0.0101, 0.0447, 0.4788], ["Al", 0.9264, 0.4664, 0.643], ["O", 0.7903, 0.7621, 0.6737], ["O", 0.1148, 0.0523, 0.882], ["Ga", 0.5178, 0.2407, 0.5847], ["O", 0.9333, 0.8745, 0.8673], ["O", 0.2437, 0.5108, 0.687], ["Ga", 0.6318, 0.6706, 0.9329], ["O", 0.5047, 0.4433, 0.7325], ["O", 0.6604, 0.8453, 0.5964], ["O", 0.513, 0.7155, 0.7342], ["O", 0.3644, 0.1632, 0.8384], ["O", 0.5799, 0.3823, 0.6035]]}, "structure_after_r2scan": {"lattice_angstrom": [[11.336, 0.0, 0.0], [0.0, 11.336, 0.0], [0.0, 0.0, 33.108]], "sites_fractional": [["Ga", 0.9652, 0.975, 0.4308], ["Ga", 0.2824, 0.2795, 0.4358], ["Ga", 0.9716, 0.4887, 0.4302], ["Ga", 0.2685, 0.7628, 0.4217], ["Ga", 0.4816, 0.9933, 0.4222], ["Ga", 0.7664, 0.2591, 0.4299], ["Ga", 0.5391, 0.5155, 0.4329], ["Ga", 0.7362, 0.7512, 0.4172], ["As", 0.1265, 0.3785, 0.3923], ["As", 0.3642, 0.1336, 0.3858], ["As", 0.1171, 0.8746, 0.3875], ["As", 0.3858, 0.6165, 0.3873], ["As", 0.6285, 0.3712, 0.3874], ["As", 0.8737, 0.1215, 0.3865], ["As", 0.6184, 0.884, 0.3799], ["As", 0.8685, 0.6173, 0.3819], ["Ga", 0.0057, 0.2515, 0.3451], ["Ga", 0.2455, 0.0014, 0.3433], ["Ga", 0.9993, 0.7465, 0.3426], ["Ga", 0.2491, 0.4989, 0.3446], ["Ga", 0.498, 0.2483, 0.3433], ["Ga", 0.7511, 0.0035, 0.3407], ["Ga", 0.4974, 0.7464, 0.3416], ["Ga", 0.7449, 0.4936, 0.341], ["As", 0.125, 0.125, 0.2996], ["As", 0.375, 0.375, 0.2996], ["As", 0.125, 0.625, 0.2996], ["As", 0.375, 0.875, 0.2996], ["As", 0.625, 0.125, 0.2996], ["As", 0.875, 0.375, 0.2996], ["As", 0.625, 0.625, 0.2996], ["As", 0.875, 0.875, 0.2996], ["Ga", 0.0, 0.0, 0.2568], ["Ga", 0.25, 0.25, 0.2568], ["Ga", 0.0, 0.5, 0.2568], ["Ga", 0.25, 0.75, 0.2568], ["Ga", 0.5, 0.0, 0.2568], ["Ga", 0.75, 0.25, 0.2568], ["Ga", 0.5, 0.5, 0.2568], ["Ga", 0.75, 0.75, 0.2568], ["As", 0.125, 0.375, 0.214], ["As", 0.375, 0.125, 0.214], ["As", 0.125, 0.875, 0.214], ["As", 0.375, 0.625, 0.214], ["As", 0.625, 0.375, 0.214], ["As", 0.875, 0.125, 0.214], ["As", 0.625, 0.875, 0.214], ["As", 0.875, 0.625, 0.214], ["Ga", 0.0, 0.25, 0.1712], ["Ga", 0.25, 0.0, 0.1712], ["Ga", 0.0, 0.75, 0.1712], ["Ga", 0.25, 0.5, 0.1712], ["Ga", 0.5, 0.25, 0.1712], ["Ga", 0.75, 0.0, 0.1712], ["Ga", 0.5, 0.75, 0.1712], ["Ga", 0.75, 0.5, 0.1712], ["As", 0.125, 0.125, 0.1284], ["As", 0.375, 0.375, 0.1284], ["As", 0.125, 0.625, 0.1284], ["As", 0.375, 0.875, 0.1284], ["As", 0.625, 0.125, 0.1284], ["As", 0.875, 0.375, 0.1284], ["As", 0.625, 0.625, 0.1284], ["As", 0.875, 0.875, 0.1284], ["Ga", 0.9961, 0.0065, 0.0843], ["Ga", 0.2503, 0.2488, 0.0841], ["Ga", 0.0054, 0.497, 0.086], ["Ga", 0.2504, 0.7507, 0.0843], ["Ga", 0.501, 0.9994, 0.086], ["Ga", 0.7503, 0.2484, 0.0853], ["Ga", 0.5028, 0.4955, 0.0831], ["Ga", 0.7478, 0.7507, 0.0878], ["As", 0.1338, 0.3814, 0.0401], ["As", 0.3742, 0.1188, 0.042], ["As", 0.1205, 0.8831, 0.0413], ["As", 0.3852, 0.6324, 0.0413], ["As", 0.6279, 0.3621, 0.0396], ["As", 0.8818, 0.1418, 0.0385], ["As", 0.6333, 0.8779, 0.0445], ["As", 0.8733, 0.6254, 0.0485], ["Ga", 0.9848, 0.2975, 0.9943], ["Ga", 0.2683, 0.9798, 0.998], ["Ga", 0.0054, 0.738, 0.0058], ["Ga", 0.2417, 0.5332, 0.9991], ["Ga", 0.5225, 0.2087, 0.998], ["Ga", 0.7503, 0.0124, 0.0013], ["Ga", 0.4833, 0.7895, 0.001], ["Ga", 0.7624, 0.4968, 0.004], ["O", 0.1076, 0.1001, 0.6032], ["O", 0.6406, 0.947, 0.7377], ["O", 0.2285, 0.6767, 0.5589], ["Ga", 0.5062, 0.5224, 0.5939], ["O", 0.019, 0.6157, 0.463], ["O", 0.241, 0.275, 0.9044], ["O", 0.4332, 0.7679, 0.5983], ["Ga", 0.8103, 0.2001, 0.7948], ["O", 0.2548, 0.7196, 0.4773], ["Ga", 0.3647, 0.372, 0.9318], ["O", 0.7557, 0.3293, 0.5526], ["O", 0.0095, 0.7414, 0.5279], ["O", 0.2964, 0.2915, 0.7357], ["Ga", 0.9967, 0.829, 0.7378], ["Ga", 0.8574, 0.8307, 0.9172], ["Ga", 0.0509, 0.2258, 0.6342], ["O", 0.5653, 0.6229, 0.641], ["O", 0.0894, 0.6258, 0.8273], ["Ga", 0.0394, 0.7792, 0.8351], ["O", 0.5633, 0.1829, 0.6999], ["O", 0.9642, 0.4178, 0.6948], ["Ga", 0.7829, 0.4575, 0.7991], ["Ga", 0.1965, 0.8881, 0.6714], ["Ga", 0.0745, 0.548, 0.7024], ["Ga", 0.8399, 0.3084, 0.509], ["Ga", 0.3511, 0.7247, 0.7391], ["O", 0.0223, 0.2082, 0.952], ["Ga", 0.0013, 0.3483, 0.7445], ["Ga", 0.6534, 0.6871, 0.852], ["O", 0.94, 0.7689, 0.7853], ["O", 0.1597, 0.4917, 0.5225], ["O", 0.5558, 0.0341, 0.8912], ["O", 0.3009, 0.5066, 0.9489], ["O", 0.49, 0.7087, 0.8376], ["Ga", 0.7475, 0.8991, 0.6987], ["O", 0.8964, 0.9497, 0.7221], ["O", 0.7937, 0.6834, 0.5145], ["Ga", 0.4535, 0.5413, 0.8563], ["Ga", 0.0455, 0.408, 0.5578], ["Ga", 0.4648, 0.378, 0.5054], ["O", 0.6917, 0.3245, 0.8012], ["O", 0.3131, 0.7616, 0.6841], ["Al", 0.4506, 0.0403, 0.8549], ["Ga", 0.6352, 0.1285, 0.6581], ["O", 0.306, 0.5792, 0.7615], ["O", 0.3422, 0.9227, 0.8641], ["Ga", 0.9898, 0.5597, 0.9499], ["O", 0.1873, 0.4137, 0.5903], ["Ga", 0.0811, 0.1717, 0.4933], ["Ga", 0.2659, 0.0822, 0.6204], ["O", 0.7301, 0.7506, 0.8967], ["Ga", 0.4163, 0.6891, 0.6461], ["O", 0.5807, 0.58, 0.8901], ["Ga", 0.6092, 0.9659, 0.9353], ["O", 0.0912, 0.9232, 0.8113], ["Ga", 0.3906, 0.8066, 0.4926], ["O", 0.4897, 0.2083, 0.7747], ["O", 0.9741, 0.3446, 0.611], ["O", 0.0445, 0.1928, 0.7306], ["Ga", 0.8026, 0.6915, 0.787], ["O", 0.4244, 0.3893, 0.8782], ["O", 0.7305, 0.0026, 0.6575], ["Ga", 0.2051, 0.1762, 0.711], ["Ga", 0.134, 0.6461, 0.5072], ["O", 0.4504, 0.2626, 0.9546], ["Ga", 0.1994, 0.5199, 0.8014], ["O", 0.5813, 0.4803, 0.4873], ["Ga", 0.2091, 0.9475, 0.7746], ["O", 0.5583, 0.8108, 0.9498], ["Ga", 0.9938, 0.018, 0.8467], ["Al", 0.8966, 0.6607, 0.5557], ["Al", 0.9206, 0.1052, 0.7126], ["O", 0.9571, 0.1127, 0.6607], ["O", 0.925, 0.5124, 0.5564], ["O", 0.6464, 0.5706, 0.5654], ["O", 0.1451, 0.8859, 0.7274], ["O", 0.2398, 0.0508, 0.6766], ["O", 0.399, 0.3795, 0.4549], ["O", 0.2516, 0.9156, 0.6166], ["O", 0.6615, 0.5906, 0.9774], ["O", 0.7771, 0.9456, 0.9475], ["O", 0.5191, 0.235, 0.5277], ["Ga", 0.916, 0.7344, 0.481], ["O", 0.858, 0.7154, 0.6031], ["Ga", 0.1443, 0.158, 0.9239], ["O", 0.2539, 0.0942, 0.7628], ["O", 0.1853, 0.2757, 0.6614], ["O", 0.8703, 0.3742, 0.4561], ["O", 0.1019, 0.4741, 0.7556], ["O", 0.6356, 0.1376, 0.6048], ["O", 0.103, 0.6161, 0.9869], ["Ga", 0.7027, 0.704, 0.6251], ["O", 0.8804, 0.9954, 0.586], ["O", 0.2257, 0.2129, 0.4818], ["O", 0.689, 0.0817, 0.7977], ["Al", 0.2669, 0.5228, 0.5622], ["O", 0.6271, 0.0018, 0.5417], ["O", 0.3129, 0.822, 0.7829], ["O", 0.0025, 0.6954, 0.7075], ["O", 0.0579, 0.5214, 0.904], ["O", 0.2677, 0.3493, 0.8107], ["O", 0.2244, 0.0225, 0.9451], ["O", 0.374, 0.9021, 0.5376], ["O", 0.1499, 0.7798, 0.8847], ["O", 0.3865, 0.8689, 0.4417], ["O", 0.613, 0.0786, 0.9784], ["Ga", 0.333, 0.4461, 0.7289], ["O", 0.8992, 0.4388, 0.9746], ["Ga", 0.5661, 0.5783, 0.7545], ["O", 0.0244, 0.5784, 0.645], ["O", 0.7991, 0.1732, 0.7363], ["Ga", 0.5366, 0.8593, 0.5579], ["Ga", 0.2418, 0.4211, 0.641], ["Ga", 0.1642, 0.6143, 0.8808], ["Al", 0.3146, 0.296, 0.8586], ["Ga", 0.6405, 0.625, 0.5072], ["O", 0.6976, 0.7987, 0.8079], ["O", 0.7853, 0.5898, 0.8318], ["Ga", 0.5432, 0.355, 0.7818], ["O", 0.8617, 0.8443, 0.4458], ["O", 0.903, 0.354, 0.7873], ["O", 0.546, 0.0611, 0.4642], ["O", 0.3801, 0.182, 0.6072], ["O", 0.3491, 0.8532, 0.9826], ["Ga", 0.7246, 0.9935, 0.5898], ["O", 0.5002, 0.949, 0.8132], ["O", 0.7803, 0.4917, 0.6306], ["Ga", 0.946, 0.7269, 0.6521], ["O", 0.7328, 0.5695, 0.7566], ["O", 0.6404, 0.6529, 0.4474], ["Ga", 0.2134, 0.9251, 0.8987], ["Al", 0.9885, 0.0017, 0.6213], ["O", 0.9318, 0.7255, 0.9525], ["O", 0.2905, 0.5655, 0.8498], ["O", 0.739, 0.1981, 0.4825], ["O", 0.3543, 0.5426, 0.6201], ["O", 0.9243, 0.1397, 0.8256], ["Al", 0.7197, 0.4371, 0.5861], ["O", 0.5292, 0.747, 0.5157], ["O", 0.9985, 0.2777, 0.5245], ["Al", 0.6413, 0.9347, 0.7919], ["O", 0.5315, 0.5015, 0.8064], ["Al", 0.4062, 0.8296, 0.8262], ["O", 0.408, 0.4728, 0.5476], ["Al", 0.6123, 0.1198, 0.5048], ["Ga", 0.2924, 0.8145, 0.5763], ["Ga", 0.6277, 0.1233, 0.7457], ["O", 0.0375, 0.8698, 0.6477], ["Al", 0.3331, 0.2143, 0.7839], ["O", 0.0065, 0.0433, 0.4781], ["Al", 0.9224, 0.4578, 0.6434], ["O", 0.7833, 0.7584, 0.674], ["O", 0.1139, 0.0511, 0.8815], ["Ga", 0.5159, 0.2333, 0.5839], ["O", 0.9321, 0.8731, 0.8681], ["O", 0.2354, 0.506, 0.6879], ["Ga", 0.6304, 0.6707, 0.9335], ["O", 0.4991, 0.4403, 0.7326], ["O", 0.6527, 0.8438, 0.5973], ["O", 0.5089, 0.7106, 0.7337], ["O", 0.3637, 0.1606, 0.8378], ["O", 0.5738, 0.3758, 0.6034]]}, "definitions": "The barrier for holes is the channel's valence edge less the insulator's, and that for electrons is the insulator's conduction edge less the channel's. By our own rule, the glass's valence edge passes over one filled level for every 20 anions, which in oxides usually puts it 0.2 to 0.7 eV under the highest, and with nitrogen can put it further. Its conduction edge passes over up to as many empty levels that are spread over fewer than ten atoms.", "run_times": ["r²SCAN and HSE06 on the channel's crystal in our DFT code (8 atoms): 46 s on 16 vCPUs (Intel Xeon).", "melt, quench and vibrations of the glass with PET-MAD, 6 runs (125 atoms): 2,249 to 2,821 s each on 4 vCPUs (AMD EPYC).", "r²SCAN relaxation of the glass in our DFT code, 6 runs (125 atoms): 115 to 425 s each on 16 vCPUs (AMD EPYC, Intel Xeon).", "levels of the glass in our DFT code, once with HSE06 and twice with dielectric-dependent PBE0, 6 runs (125 atoms): 427 to 849 s each on 16 vCPUs (AMD EPYC, Intel Xeon).", "melt and quench of the insulator on the channel with PET-MAD, 10 runs (250 atoms): 1,284 to 1,690 s each on 16 vCPUs (AMD EPYC).", "r²SCAN relaxation of the stack in our DFT code, 10 runs (250 atoms): 217 to 850 s each on 16 vCPUs (AMD EPYC, Intel Xeon)."]}